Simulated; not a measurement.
{"series": "GaN with 2n Zn on cation sites and n Nb on cation sites, in a cell of 48 formula units, stress-free", "what_changes": "the number n", "about": "These values are gathered from the members' own records, and the series may have further members that aren't given here. A pair of members is compared in the methods that have both. The methods disagree on it if two put it in opposite orders, each by more than any stated margin, and it's otherwise too close to tell if one is within that margin. Signs are counted likewise. A percentage is null where the mean size is within the margin. Agreement between methods doesn't show that they're right.", "quantities": [{"quantity": "the rock salt phase's energy over the wurtzite phase's, in meV per formula unit", "methods_and_checks": ["DFT, from structures that the learned potential PET-MAD proposed. Each semilocal functional has its own relaxations, and any other method is a single point on those of r²SCAN+rVV10. Rock salt's cations are always quasi-random. The nearest checks against measurements follow, for r²SCAN+rVV10. The dopant's share past which rock salt is lower than wurtzite, against where it first appears in films: 33% off on 4 values (mark 25%). This missed our marks. It's 49% against 35 to 40% in AlScN, 37% against 58% in ZnMgO, and 19% against 30% in AlCrN."], "members": [{"member": "n = 0 (Ga48N48)", "r²SCAN+rVV10": 891.3, "r²SCAN": 947.1, "PBEsol": 860.5, "LDA": 880.6, "HSE06": 955.1, "RPA@r²SCAN": 882.7}, {"member": "n = 1 (Ga45Zn2NbN48)", "r²SCAN+rVV10": 832.6, "r²SCAN": 888.1, "PBEsol": 802.4, "LDA": 820.1, "HSE06": 895.0}, {"member": "n = 2 (Ga42Zn4Nb2N48)", "r²SCAN+rVV10": 792.5, "r²SCAN": 847.6, "PBEsol": 762.5, "LDA": 778.8, "HSE06": 853.6}, {"member": "n = 4 (Ga36Zn8Nb4N48)", "r²SCAN+rVV10": 685.5, "r²SCAN": 739.9, "PBEsol": 657.9, "LDA": 670.3, "HSE06": 743.5}, {"member": "n = 6 (Ga30Zn12Nb6N48)", "r²SCAN+rVV10": 582.3, "r²SCAN": 636.8, "PBEsol": 559.7, "LDA": 568.0, "HSE06": 636.8}, {"member": "n = 8 (Ga24Zn16Nb8N48)", "r²SCAN+rVV10": 478.5, "r²SCAN": 532.6, "PBEsol": 462.2, "LDA": 466.5, "HSE06": 529.1}], "agreement": {"margin": 2.0, "all methods": {"on_each_member's_sign": {"agree": 6, "disagree": 0}, "on_each_pair's_order": {"agree": 15, "disagree": 0}}, "r²SCAN against r²SCAN+rVV10": {"on_each_member's_sign": {"agree": 6, "disagree": 0}, "on_each_pair's_order": {"agree": 15, "disagree": 0}, "mean_difference": 54.9, "mean_absolute_difference_as_percent_of_the_mean_size": 7.7, "mean_absolute_difference_in_changes_between_members_as_percent_of_their_mean_size": 0.4}, "PBEsol against r²SCAN+rVV10": {"on_each_member's_sign": {"agree": 6, "disagree": 0}, "on_each_pair's_order": {"agree": 15, "disagree": 0}, "mean_difference": -26.2, "mean_absolute_difference_as_percent_of_the_mean_size": 3.7, "mean_absolute_difference_in_changes_between_members_as_percent_of_their_mean_size": 3.3}, "LDA against r²SCAN+rVV10": {"on_each_member's_sign": {"agree": 6, "disagree": 0}, "on_each_pair's_order": {"agree": 15, "disagree": 0}, "mean_difference": -13.1, "mean_absolute_difference_as_percent_of_the_mean_size": 1.8, "mean_absolute_difference_in_changes_between_members_as_percent_of_their_mean_size": 1.0}, "HSE06 against r²SCAN+rVV10": {"on_each_member's_sign": {"agree": 6, "disagree": 0}, "on_each_pair's_order": {"agree": 15, "disagree": 0}, "mean_difference": 58.4, "mean_absolute_difference_as_percent_of_the_mean_size": 8.2, "mean_absolute_difference_in_changes_between_members_as_percent_of_their_mean_size": 3.2}}}, {"quantity": "the wurtzite phase's gap, in eV", "methods_and_checks": ["DFT, from structures that the learned potential PET-MAD proposed. Each semilocal functional has its own relaxations, and any other method is a single point on those of r²SCAN+rVV10. The gap counts a defect's level. The nearest checks against measurements follow. The HSE06 gap, against AlScN, AlBN, AlYN and ZnMgO films: 12% off on 13 values (mark 10%); the changes are 39% off; 7 of 8 go the right way. This missed our marks."], "members": [{"member": "n = 0 (Ga48N48)", "r²SCAN+rVV10": 2.37, "r²SCAN": 2.36, "PBEsol": 1.89, "LDA": 2.13, "HSE06": 3.26, "G₀W₀@r²SCAN": 3.6}, {"member": "n = 1 (Ga45Zn2NbN48)", "r²SCAN+rVV10": 2.14, "r²SCAN": 2.14, "PBEsol": 1.68, "LDA": 1.9, "HSE06": 3.05}, {"member": "n = 2 (Ga42Zn4Nb2N48)", "r²SCAN+rVV10": 2.11, "r²SCAN": 2.11, "PBEsol": 1.66, "LDA": 1.87, "HSE06": 3.01}, {"member": "n = 4 (Ga36Zn8Nb4N48)", "r²SCAN+rVV10": 1.44, "r²SCAN": 1.47, "PBEsol": 1.17, "LDA": 1.1, "HSE06": 2.29}, {"member": "n = 6 (Ga30Zn12Nb6N48)", "r²SCAN+rVV10": 1.08, "r²SCAN": 1.11, "PBEsol": 0.86, "LDA": 0.8, "HSE06": 1.91}, {"member": "n = 8 (Ga24Zn16Nb8N48)", "r²SCAN+rVV10": 1.0, "r²SCAN": 1.03, "PBEsol": 0.8, "LDA": 0.73, "HSE06": 1.79}], "agreement": {"margin": 0.03, "all methods": {"on_each_member's_sign": {"agree": 6, "disagree": 0}, "on_each_pair's_order": {"agree": 14, "disagree": 0, "too_close_to_tell": 1}}, "r²SCAN against r²SCAN+rVV10": {"on_each_member's_sign": {"agree": 6, "disagree": 0}, "on_each_pair's_order": {"agree": 14, "disagree": 0, "too_close_to_tell": 1}, "mean_difference": 0.0133, "mean_absolute_difference_as_percent_of_the_mean_size": 1.0, "mean_absolute_difference_in_changes_between_members_as_percent_of_their_mean_size": 3.0}, "PBEsol against r²SCAN+rVV10": {"on_each_member's_sign": {"agree": 6, "disagree": 0}, "on_each_pair's_order": {"agree": 14, "disagree": 0, "too_close_to_tell": 1}, "mean_difference": -0.347, "mean_absolute_difference_as_percent_of_the_mean_size": 20.5, "mean_absolute_difference_in_changes_between_members_as_percent_of_their_mean_size": 21.5}, "LDA against r²SCAN+rVV10": {"on_each_member's_sign": {"agree": 6, "disagree": 0}, "on_each_pair's_order": {"agree": 14, "disagree": 0, "too_close_to_tell": 1}, "mean_difference": -0.268, "mean_absolute_difference_as_percent_of_the_mean_size": 15.9, "mean_absolute_difference_in_changes_between_members_as_percent_of_their_mean_size": 6.1}, "HSE06 against r²SCAN+rVV10": {"on_each_member's_sign": {"agree": 6, "disagree": 0}, "on_each_pair's_order": {"agree": 14, "disagree": 0, "too_close_to_tell": 1}, "mean_difference": 0.862, "mean_absolute_difference_as_percent_of_the_mean_size": 51.0, "mean_absolute_difference_in_changes_between_members_as_percent_of_their_mean_size": 7.9}}}, {"quantity": "the barrier to uniform reversal by the layered hexagonal structure, in meV per formula unit", "methods_and_checks": ["DFT, from structures that the learned potential PET-MAD proposed. Each semilocal functional has its own relaxations, and any other method is a single point on those of r²SCAN+rVV10. A barrier is its top over the starting state, so it leaves out the larger climb from any lower structure on the way. Barriers have no measured values. The nearest checks against measurements follow, for r²SCAN+rVV10. The steepest slope of a uniform reversal's energy against its polarisation, in stress-free cells, against alloy films' coercive fields: 4.0 times as large on 9 values (mark 50%). This missed our marks. In clamped AlScN it's 6 times. Films switch by nuclei and moving walls. That slope's relative changes, against those of coercive fields: the changes are 39% off; 12 of 14 go the right way. This met our marks."], "members": [{"member": "n = 0 (Ga48N48)", "r²SCAN+rVV10": 490.2, "r²SCAN": 495.4, "PBEsol": 468.1, "LDA": 487.0, "HSE06": 489.7, "RPA@r²SCAN": 488.3}, {"member": "n = 1 (Ga45Zn2NbN48)", "r²SCAN+rVV10": 442.1, "r²SCAN": 447.6, "PBEsol": 420.4, "LDA": 437.2, "HSE06": 442.2}, {"member": "n = 2 (Ga42Zn4Nb2N48)", "r²SCAN+rVV10": 413.1, "r²SCAN": 418.8, "PBEsol": 391.8, "LDA": 407.2, "HSE06": 413.3}, {"member": "n = 4 (Ga36Zn8Nb4N48)", "r²SCAN+rVV10": 367.1, "r²SCAN": 374.9, "PBEsol": 346.5, "LDA": 357.6, "HSE06": 371.0}, {"member": "n = 6 (Ga30Zn12Nb6N48)", "r²SCAN+rVV10": 277.0, "r²SCAN": 285.2, "PBEsol": 259.3, "LDA": 266.6, "HSE06": 280.4}, {"member": "n = 8 (Ga24Zn16Nb8N48)", "r²SCAN+rVV10": 211.9, "r²SCAN": 221.3, "PBEsol": 196.5, "LDA": 200.7, "HSE06": 215.5}], "agreement": {"margin": 2.0, "all methods": {"on_each_member's_sign": {"agree": 6, "disagree": 0}, "on_each_pair's_order": {"agree": 15, "disagree": 0}}, "r²SCAN against r²SCAN+rVV10": {"on_each_member's_sign": {"agree": 6, "disagree": 0}, "on_each_pair's_order": {"agree": 15, "disagree": 0}, "mean_difference": 6.97, "mean_absolute_difference_as_percent_of_the_mean_size": 1.9, "mean_absolute_difference_in_changes_between_members_as_percent_of_their_mean_size": 1.6}, "PBEsol against r²SCAN+rVV10": {"on_each_member's_sign": {"agree": 6, "disagree": 0}, "on_each_pair's_order": {"agree": 15, "disagree": 0}, "mean_difference": -19.8, "mean_absolute_difference_as_percent_of_the_mean_size": 5.4, "mean_absolute_difference_in_changes_between_members_as_percent_of_their_mean_size": 2.4}, "LDA against r²SCAN+rVV10": {"on_each_member's_sign": {"agree": 6, "disagree": 0}, "on_each_pair's_order": {"agree": 15, "disagree": 0}, "mean_difference": -7.52, "mean_absolute_difference_as_percent_of_the_mean_size": 2.0, "mean_absolute_difference_in_changes_between_members_as_percent_of_their_mean_size": 3.1}, "HSE06 against r²SCAN+rVV10": {"on_each_member's_sign": {"agree": 6, "disagree": 0}, "on_each_pair's_order": {"agree": 15, "disagree": 0}, "mean_difference": 1.78, "mean_absolute_difference_as_percent_of_the_mean_size": 0.5, "mean_absolute_difference_in_changes_between_members_as_percent_of_their_mean_size": 1.8}}}, {"quantity": "the barrier on the lowest free path found, in meV per formula unit", "methods_and_checks": ["DFT, from structures that the learned potential PET-MAD proposed. Each semilocal functional has its own relaxations, and any other method is a single point on those of r²SCAN+rVV10. A barrier is its top over the starting state, so it leaves out the larger climb from any lower structure on the way. On a free path the rows of atoms needn't reverse in step, so its barrier depends on the cell's size. The main method is r²SCAN+rVV10. The other methods have only the saddle that is highest in the main one. Barriers have no measured values. The nearest checks against measurements follow, for r²SCAN+rVV10. The steepest slope of a uniform reversal's energy against its polarisation, in stress-free cells, against alloy films' coercive fields: 4.0 times as large on 9 values (mark 50%). This missed our marks. In clamped AlScN it's 6 times. Films switch by nuclei and moving walls. That slope's relative changes, against those of coercive fields: the changes are 39% off; 12 of 14 go the right way. This met our marks."], "members": [{"member": "n = 0 (Ga48N48)", "r²SCAN+rVV10": 126.2, "r²SCAN": 120.0, "PBEsol": 118.5, "LDA": 126.6, "HSE06": 116.4}, {"member": "n = 1 (Ga45Zn2NbN48)", "r²SCAN+rVV10": 116.6, "r²SCAN": 110.3, "PBEsol": 109.2, "LDA": 117.1, "HSE06": 106.6}, {"member": "n = 2 (Ga42Zn4Nb2N48)", "r²SCAN+rVV10": 114.1, "r²SCAN": 108.0, "PBEsol": 106.5, "LDA": 114.0, "HSE06": 104.0}, {"member": "n = 4 (Ga36Zn8Nb4N48)", "r²SCAN+rVV10": 108.0, "r²SCAN": 103.4, "PBEsol": 100.8, "LDA": 105.7, "HSE06": 102.2}, {"member": "n = 6 (Ga30Zn12Nb6N48)", "note": "Its own record lists a doubt. In LDA no saddle was found near the free path's top, so it has no value there.", "r²SCAN+rVV10": 86.8, "r²SCAN": 81.1, "PBEsol": 80.8, "HSE06": 76.5}, {"member": "n = 8 (Ga24Zn16Nb8N48)", "r²SCAN+rVV10": 58.4, "r²SCAN": 52.9, "PBEsol": 53.4, "LDA": 59.6, "HSE06": 46.8}], "agreement": {"margin": 2.0, "all methods": {"on_each_member's_sign": {"agree": 6, "disagree": 0}, "on_each_pair's_order": {"agree": 14, "disagree": 0, "too_close_to_tell": 1}}, "r²SCAN against r²SCAN+rVV10": {"on_each_member's_sign": {"agree": 6, "disagree": 0}, "on_each_pair's_order": {"agree": 15, "disagree": 0}, "mean_difference": -5.73, "mean_absolute_difference_as_percent_of_the_mean_size": 5.6, "mean_absolute_difference_in_changes_between_members_as_percent_of_their_mean_size": 2.5}, "PBEsol against r²SCAN+rVV10": {"on_each_member's_sign": {"agree": 6, "disagree": 0}, "on_each_pair's_order": {"agree": 15, "disagree": 0}, "mean_difference": -6.82, "mean_absolute_difference_as_percent_of_the_mean_size": 6.7, "mean_absolute_difference_in_changes_between_members_as_percent_of_their_mean_size": 4.3}, "HSE06 against r²SCAN+rVV10": {"on_each_member's_sign": {"agree": 6, "disagree": 0}, "on_each_pair's_order": {"agree": 14, "disagree": 0, "too_close_to_tell": 1}, "mean_difference": -9.6, "mean_absolute_difference_as_percent_of_the_mean_size": 9.4, "mean_absolute_difference_in_changes_between_members_as_percent_of_their_mean_size": 7.0}, "LDA against r²SCAN+rVV10": {"on_each_member's_sign": {"agree": 5, "disagree": 0}, "on_each_pair's_order": {"agree": 10, "disagree": 0}, "mean_difference": -0.06, "mean_absolute_difference_as_percent_of_the_mean_size": 0.9, "mean_absolute_difference_in_changes_between_members_as_percent_of_their_mean_size": 5.3}}}, {"quantity": "the polarisation that reverses by the layered hexagonal structure, in μC/cm²", "methods_and_checks": ["DFT, from structures that the learned potential PET-MAD proposed. Each semilocal functional has its own relaxations, and any other method is a single point on those of r²SCAN+rVV10. The nearest checks against measurements follow, for r²SCAN+rVV10. The polarisation, against the remanent one of AlScN, AlBN, AlYN, AlGdN, GaScN and ZnMgO films: 7% off on 15 values (mark 10%); the changes are 37% off; 6 of 6 go the right way. This met our marks."], "members": [{"member": "n = 0 (Ga48N48)", "r²SCAN+rVV10": 134.2, "r²SCAN": 133.5, "PBEsol": 133.7, "LDA": 136.6}, {"member": "n = 1 (Ga45Zn2NbN48)", "r²SCAN+rVV10": 133.1, "r²SCAN": 132.4, "PBEsol": 132.7, "LDA": 135.5}, {"member": "n = 2 (Ga42Zn4Nb2N48)", "r²SCAN+rVV10": 132.1, "r²SCAN": 131.5, "PBEsol": 131.8, "LDA": 134.6}, {"member": "n = 4 (Ga36Zn8Nb4N48)", "r²SCAN+rVV10": 131.4, "r²SCAN": 130.8, "PBEsol": 131.3, "LDA": 133.9}, {"member": "n = 6 (Ga30Zn12Nb6N48)", "r²SCAN+rVV10": 128.6, "r²SCAN": 128.1, "PBEsol": 128.5, "LDA": 131.0}, {"member": "n = 8 (Ga24Zn16Nb8N48)", "r²SCAN+rVV10": 122.3, "r²SCAN": 121.1, "PBEsol": 122.3, "LDA": 124.7}], "agreement": {"margin": 0.3, "all methods": {"on_each_member's_sign": {"agree": 6, "disagree": 0}, "on_each_pair's_order": {"agree": 15, "disagree": 0}}, "r²SCAN against r²SCAN+rVV10": {"on_each_member's_sign": {"agree": 6, "disagree": 0}, "on_each_pair's_order": {"agree": 15, "disagree": 0}, "mean_difference": -0.717, "mean_absolute_difference_as_percent_of_the_mean_size": 0.6, "mean_absolute_difference_in_changes_between_members_as_percent_of_their_mean_size": 5.3}, "PBEsol against r²SCAN+rVV10": {"on_each_member's_sign": {"agree": 6, "disagree": 0}, "on_each_pair's_order": {"agree": 15, "disagree": 0}, "mean_difference": -0.233, "mean_absolute_difference_as_percent_of_the_mean_size": 0.2, "mean_absolute_difference_in_changes_between_members_as_percent_of_their_mean_size": 4.9}, "LDA against r²SCAN+rVV10": {"on_each_member's_sign": {"agree": 6, "disagree": 0}, "on_each_pair's_order": {"agree": 15, "disagree": 0}, "mean_difference": 2.43, "mean_absolute_difference_as_percent_of_the_mean_size": 1.9, "mean_absolute_difference_in_changes_between_members_as_percent_of_their_mean_size": 1.1}}}]}